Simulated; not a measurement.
{"formula": "Ba8SnGe2", "space_group": "C2/m", "property": "Bader charges", "method": {"name": "r²SCAN, with Bader's analysis of the density", "program": "our DFT code", "known_error": "In our tests on over 100 crystals, our DFT code's and VASP's mean charges of an element differed by 0.01 e in the median, and by about 0.3 e at most, in perchlorates, where our DFT code's match a calculation with all the electrons."}, "notes": ["Sites are numbered by element in the order of the structure's list, and are given only where an element's atoms differ by 0.05 e or more.", "A Bader charge is not an oxidation state: in a salt it's usually smaller, and in an alloy it also counts how the atoms share the space.", "Our own script averages the atoms' charges, and gives any maximum of the density on a bond between two like atoms of a non-metal or metalloid to those atoms.", "The values leave out spin–orbit coupling."], "caution": "Some of these results are doubtful; see the notes after them.", "structure": {"cell": {"a": 21.343, "b": 5.752, "c": 8.117, "beta": 102.49}, "sites": [["Ba", "4i", 0.0915, 0, 0.436], ["Ba", "4i", 0.1686, 0, 0.9572], ["Ba", "4i", 0.2918, 0, 0.669], ["Ba", "4i", 0.4588, 0, 0.207], ["Sn", "2a", 0, 0, 0], ["Ge", "4i", 0.3032, 0, 0.2734]], "relaxed_in": "r²SCAN", "starting_structure": "a calculated one from the Alexandria database"}, "values": {"mean_charges_e": null}, "ground_state": {"method": "r²SCAN", "program": "our DFT code", "energy_above_hull_meV_per_atom": 87, "magnetic_order": "antiferromagnetic"}, "notes_on_the_results": {"notes": ["A run for this analysis departs from the ground state's: a moment differs by 0.23 μB. So one of the two isn't converged, or they are in different states. For that reason its figures, which follow, don't count as the crystal's values.", "Bader charges, in e, as each element's mean: Ba +0.85, Sn −2.37 and Ge −2.21.", "Where an element's atoms differ, their charges by site are: Ba1 +0.64, Ba2 +1.04, Ba3 +0.88 and Ba4 +0.84.", "The atoms' regions have mean volumes, in Å³, of: Ba 39.0, Sn 67.0 and Ge 53.7.", "The remaining notes are on the crystal's structure and ground state.", "DFT often gives a metal weak moments that the real one lacks, so this one's may not be real."]}, "run_times": {"this_property": ["Our DFT code, r²SCAN single point with Bader charges, 2 runs (22 atoms, 100 k-points, spin-polarised): 12 to 13 min each on 16 vCPUs (AMD EPYC)."]}}